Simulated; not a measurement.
{"formula": "MgHfRuPt", "space_group": "F-43m", "property": "orbital make-up of the electronic states", "method": {"name": "r²SCAN, with Löwdin's projections of the states", "program": "our DFT code", "known_error": "In our tests on 61 crystals, our DFT code and VASP agreed within 0.05 eV on a centre and 1 point on a share nine times in ten, but another choice of orbitals often changes a share by 10 to 60% of itself, and typically moves a centre by 0.1 eV, or by 0.3 for an early metal's d and 0.7 for a metal's p."}, "notes": ["Our DFT code projects the states on free atoms' orbitals, made orthogonal by Löwdin's method, and our own script averages over energy, so counts and shares are approximate.", "A shell's centre is the mean energy of the middle 80% of its filled states, over all its element's atoms, and its marks are the means around their 10% and 90% points. Its count includes its share of the bonds, so a formally empty shell has one too.", "Energies are from the Fermi level, and states are counted down to −12 eV, or −17 for Hf 5d. A shell may have gaps between its marks, so its centre is a mean and needn't be a level. Weight in a distant band can pull a mark far out, and the centre too.", "Densities of states are of both spins, and are converged to about 5%, except beside narrow peaks and in dips. Those at the Fermi level are averaged over about 0.1 eV, so beside a steep edge they take in its tail.", "The rest of the states lies in shells that aren't named, such as most elements' outer s, or in no orbital, as between the atoms. Most metals' empty p shells aren't projected on, so their neighbours' counts and shares take in part of that weight.", "These states are calculated without spin–orbit coupling, which would split Hf 5d and Pt 5d."], "structure": {"cell": {"a": 6.372}, "sites": [["Mg", "4a", 0, 0, 0], ["Hf", "4b", 0.5, 0.5, 0.5], ["Ru", "4c", 0.25, 0.25, 0.25], ["Pt", "4d", 0.75, 0.75, 0.75]], "relaxed_in": "r²SCAN", "starting_structure": "a calculated one from the Alexandria database"}, "values": {"filled_shells": {"Hf 5d": {"electrons_per_atom": 3.0, "centre_eV": -3.21, "lower_mark_eV": -5.5, "upper_mark_eV": -0.9}, "Ru 4d": {"electrons_per_atom": 7.7, "centre_eV": -2.22, "lower_mark_eV": -4.5, "upper_mark_eV": -1.3}, "Pt 5d": {"electrons_per_atom": 9.0, "centre_eV": -4.37, "lower_mark_eV": -5.3, "upper_mark_eV": -2.5}}, "states_at_the_fermi_level_per_eV_per_atom": 0.096, "mean_states_per_eV_per_atom_in_ranges_from_the_fermi_level": {"−1.5 to 0 eV": 0.44, "−0.3 to 0 eV": 0.094, "0 to 0.3 eV": 0.15, "0 to 1.5 eV": 0.49}, "shares_at_the_fermi_level_percent": {"Hf 5d": 30, "Ru 4d": 23, "Pt 5d": 10, "the rest": 36}, "states_at_the_fermi_level_per_eV_per_atom_of_its_element": {"Hf 5d": 0.11, "Ru 4d": 0.088, "Pt 5d": 0.04}}, "ground_state": {"method": "r²SCAN", "program": "our DFT code", "energy_above_hull_meV_per_atom": 69, "magnetic_order": "none"}, "notes_on_the_results": {"notes": ["Within 1.5 eV of the Fermi level the density of states, per eV and atom and averaged over about 0.1 eV, is highest (1.15) at the lower end of that range. Within 1.5 eV of the Fermi level it is lowest (0.078) at −0.05 eV.", "The remaining notes are on the crystal's structure and ground state.", "Spin–orbit coupling takes the ground state's density of states at the Fermi level from 0.10 to 0.07 per eV per atom."]}, "run_times": {"this_property": ["Our DFT code, r²SCAN single point with density of states (4 atoms, 10×10×10 k-mesh, 18×18×18 k-mesh for the density of states): 18 s on 4 vCPUs (AMD EPYC)."]}}